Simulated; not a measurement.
{"material": "amorphous SiO₂/largely crystalline HfO₂ with an oxide layer of 50% Ta and 50% V", "family": "dipole layers between amorphous silica and largely crystalline hafnia", "design": {"dopant": "Ta", "codopant": "V", "share": 50}, "added_cations_1e14_per_cm2": {"Ta": 3.63, "V": 3.63}, "method": "Learned potentials made this structure. NEP89 quenched the two films, and PET-MAD relaxed them, and then, with every mass set to 25 u, melted the middle of the stack at 5000 K, held it at 3200 K for 4.5 ps, cooled it to 1400 K in 9 ps and then to 100 K, and relaxed it. r²SCAN at 500 eV (PAW, Γ point, dipole correction) then relaxed it for up to 12 steps, towards 0.12 eV/Å. Atoms tagged 0 stayed where the potentials put them, and those tagged 2 moved as one body. The undoped stacks' and crystalline oxides' values were calculated beforehand in the DFT code, with the same PAW files. A threshold shift is the vacuum step of a blank, which is the same stack with a layer of HfO₂, less this stack's.", "check_against_measurements": "This method missed its check: for six elements, differences between mean shifts were 0.32 V off, where 0.25 was allowed and predicting no change gives 0.44. That supports a large change's direction, and not its size. The other quantities are unchecked. No measured shift was compared for V.", "limits": "There is no silicon channel, gate metal or fixed charge, and the layer was put at the interface by hand. The potentials have no explicit long-range electrostatics. PET-MAD's energies favour large dipoles more than r²SCAN's do, so it probably exaggerates differences between layers. The slab's free faces can set its gap. The melt's height is fixed by an assumed volume for each oxide, which the added thickness mostly repeats.", "note": "This is one small glass. Its step scatters from glass to glass by 0.6 to 1.2 V, depending on the layer, so only the mean of many is a prediction. A state's shares are as the DFT code divides it among the atoms, and another division would give other shares.", "zero_of_the_shifts": "The blank only adds HfO₂ to HfO₂, which should shift nothing, yet its vacuum step lies 0.26 ± 0.05 V from that of the stack with no layer, for an unknown cause. So the zero of these shifts is unsure by about that much, and those from the blank were mostly more negative than the measured ones.", "threshold_shift_of_all_cells_V": {"mean": -0.324, "standard_error": 0.056, "cells": 124, "mean_from_the_stack_with_no_layer": -0.07}, "r2SCAN": {"vacuum_step_hafnia_less_silica_eV": -1.611, "slab_gap_eV": 1.996, "highest_filled_state_shares": {"Si": 0.01, "O": 0.95, "Hf": 0.02, "V": 0.01, "Ta": 0.01}, "lowest_empty_state_shares": {"Si": 0.0, "O": 0.25, "Hf": 0.03, "V": 0.73, "Ta": 0.0}, "threshold_shift_V": -0.41, "largest_force_left_eV_per_angstrom": 0.053, "dopants": {"Ta": {"effective_coordination_number": 4.83, "oxygen_bond_angstrom": 1.937, "share_of_its_oxygens_on_Si": 0.21, "share_of_its_oxygens_on_Hf": 0.63}, "V": {"effective_coordination_number": 4.03, "oxygen_bond_angstrom": 1.736, "share_of_its_oxygens_on_Si": 0.22, "share_of_its_oxygens_on_Hf": 0.56}}, "Si_O_Si_bridges": 42, "oxygens_on_one_Si": 12, "O_O_bonds": 0}, "structure_from_the_learned_potentials": {"cell_angstrom": [10.5, 10.5, 30.0], "elements": "Si O O Si O O Si O O O O O O O O O O O Si Si O Si O O O O Si Si O O Si O O Si Si O Si O Si Si O O O O Si Si O O O O O O O Si Si O O O Si Si Si O O Si O O O Si O O O Si O Hf Hf O Hf O O O Hf O O Hf O O O O O O Hf Hf Hf O O O O Hf O Hf Hf O O Hf Hf O O Hf O Hf Hf O Hf O Hf O Hf O O O O O Hf O O Hf O O O Hf O O O O O O O O O O O Hf O Hf V O O O Ta O Ta O O O O O O O V O O Ta O O O O Ta O O V O V", "tags": "1101100101110010011011110110010001000101000001111001001000110110100010101112221221122122211212112222111212211222211211112211221211212112212211121111111111111111111111111111", "positions_angstrom": [[2.94, 8.346, 10.528], [3.344, 6.904, 9.878], [6.627, 9.704, 5.626], [9.244, 1.516, 12.078], [7.763, 6.57, 12.542], [6.718, 4.893, 7.82], [4.509, 2.993, 8.533], [5.878, 2.94, 9.397], [7.6, 8.615, 7.918], [10.157, 0.216, 12.514], [3.136, 7.394, 14.444], [6.708, 9.423, 10.289], [5.556, 5.339, 5.483], [1.045, 4.351, 6.144], [3.872, 9.578, 9.996], [8.348, 3.036, 8.483], [1.243, 9.675, 5.757], [7.568, 4.71, 10.412], [0.399, 5.392, 12.828], [0.204, 8.68, 6.534], [3.14, 8.173, 12.11], [6.779, 10.246, 11.704], [5.351, 0.43, 12.095], [9.856, 5.473, 11.562], [4.457, 6.346, 7.602], [7.817, 0.981, 11.549], [2.112, 7.964, 13.332], [7.862, 9.688, 6.703], [9.864, 2.401, 6.446], [2.03, 2.396, 10.802], [4.021, 10.445, 8.643], [7.293, 3.114, 6.035], [2.915, 6.08, 5.51], [0.713, 2.183, 9.846], [3.371, 5.82, 8.665], [4.822, 3.277, 6.954], [7.117, 3.914, 9.064], [0.706, 0.647, 9.396], [1.555, 5.878, 6.399], [8.344, 5.96, 11.148], [3.652, 4.265, 9.083], [3.831, 10.454, 5.522], [1.917, 5.953, 7.98], [3.85, 1.557, 8.732], [6.113, 4.17, 6.481], [4.884, 1.422, 13.279], [8.222, 7.133, 10.019], [1.771, 2.424, 13.633], [7.196, 9.18, 12.827], [1.891, 1.73, 6.375], [5.171, 9.845, 7.661], [6.096, 1.915, 14.216], [8.015, 0.734, 7.192], [0.844, 2.901, 6.88], [0.046, 10.092, 13.976], [9.223, 9.119, 6.025], [2.683, 10.059, 7.807], [0.941, 3.118, 8.493], [0.291, 9.603, 9.567], [7.93, 8.649, 9.533], [2.395, 0.167, 6.32], [0.901, 6.917, 13.107], [9.481, 8.832, 14.291], [8.362, 2.306, 7.012], [1.369, 8.761, 10.42], [4.749, 7.971, 5.604], [0.517, 7.113, 6.142], [4.431, 6.442, 5.988], [9.248, 9.494, 10.021], [0.293, 8.938, 8.141], [9.957, 2.371, 10.857], [5.069, 9.499, 6.062], [0.086, 6.042, 18.609], [5.973, 2.253, 20.317], [6.238, 2.141, 16.163], [3.652, 9.194, 22.698], [4.769, 7.446, 22.986], [6.134, 0.443, 24.459], [4.986, 7.449, 20.852], [3.65, 5.7, 22.698], [4.767, 0.445, 22.984], [7.393, 9.722, 18.8], [5.914, 0.281, 16.779], [7.432, 9.188, 24.087], [3.652, 2.197, 22.696], [2.825, 0.533, 17.134], [8.902, 5.692, 22.698], [6.178, 2.189, 22.5], [8.577, 0.439, 24.509], [2.2, 0.682, 20.144], [8.96, 7.362, 18.988], [2.184, 9.193, 24.091], [1.073, 5.851, 20.422], [3.328, 3.947, 24.51], [4.182, 2.77, 12.557], [5.02, 4.0, 20.84], [8.576, 3.937, 24.508], [4.766, 3.948, 22.984], [8.581, 7.441, 24.515], [7.429, 2.188, 24.085], [0.714, 2.18, 20.314], [10.244, 0.408, 20.879], [7.695, 0.391, 20.878], [2.181, 2.195, 24.086], [3.637, 7.369, 19.205], [0.885, 3.946, 24.46], [8.903, 9.188, 22.698], [0.98, 9.203, 20.341], [7.515, 7.411, 20.39], [10.021, 7.44, 22.99], [10.017, 3.94, 22.985], [0.932, 9.184, 22.507], [7.432, 5.69, 24.087], [7.275, 1.686, 18.72], [6.228, 9.128, 20.415], [3.333, 7.448, 24.517], [6.685, 5.981, 16.904], [10.23, 7.418, 20.79], [2.328, 9.041, 18.88], [9.653, 1.901, 19.005], [6.18, 9.187, 22.503], [6.14, 7.441, 24.46], [9.98, 2.826, 15.11], [7.43, 3.746, 20.15], [6.135, 3.944, 24.458], [2.181, 5.696, 24.09], [8.503, 10.194, 16.45], [0.928, 2.189, 22.502], [4.558, 1.862, 18.864], [8.314, 3.437, 18.221], [6.179, 5.691, 22.502], [2.494, 5.616, 18.95], [0.929, 5.689, 22.504], [0.043, 4.021, 20.861], [7.962, 5.531, 18.587], [3.327, 0.447, 24.509], [8.901, 2.188, 22.694], [4.8, 9.214, 18.932], [0.89, 7.44, 24.465], [0.886, 0.445, 24.46], [5.028, 0.366, 20.855], [6.395, 5.56, 20.275], [2.254, 7.462, 20.754], [10.017, 0.44, 22.985], [3.513, 6.529, 15.867], [6.648, 8.628, 15.299], [0.286, 0.809, 15.045], [3.61, 7.597, 17.11], [7.887, 7.83, 14.03], [9.815, 9.313, 19.067], [2.704, 1.646, 15.612], [2.212, 5.439, 16.224], [1.391, 2.977, 16.157], [9.92, 4.134, 17.076], [7.797, 6.341, 15.242], [9.096, 2.411, 13.388], [10.415, 4.612, 14.136], [6.574, 3.938, 17.182], [8.588, 0.394, 19.463], [3.699, 0.762, 14.197], [8.294, 2.433, 16.189], [1.21, 4.54, 17.579], [1.834, 4.706, 12.267], [5.377, 6.187, 18.646], [4.151, 2.647, 16.027], [1.479, 9.346, 13.843], [3.597, 0.261, 18.873], [5.01, 5.772, 15.737], [1.603, 3.203, 18.814], [7.133, 9.49, 16.78], [7.642, 7.753, 17.485], [2.487, 3.102, 12.32]]}, "structure_after_r2SCAN": {"cell_angstrom": [10.5, 10.5, 30.0], "elements": "Si O O Si O O Si O O O O O O O O O O O Si Si O Si O O O O Si Si O O Si O O Si Si O Si O Si Si O O O O Si Si O O O O O O O Si Si O O O Si Si Si O O Si O O O Si O O O Si O Hf Hf O Hf O O O Hf O O Hf O O O O O O Hf Hf Hf O O O O Hf O Hf Hf O O Hf Hf O O Hf O Hf Hf O Hf O Hf O Hf O O O O O Hf O O Hf O O O Hf O O O O O O O O O O O Hf O Hf V O O O Ta O Ta O O O O O O O V O O Ta O O O O Ta O O V O V", "tags": "1101100101110010011011110110010001000101000001111001001000110110100010101112221221122122211212112222111212211222211211112211221211212112212211121111111111111111111111111111", "positions_angstrom": [[2.951, 8.355, 10.496], [3.346, 6.906, 9.872], [6.627, 9.704, 5.626], [9.224, 1.627, 12.008], [7.766, 6.637, 12.506], [6.718, 4.893, 7.82], [4.509, 2.993, 8.533], [5.877, 2.943, 9.396], [7.6, 8.615, 7.918], [10.131, 0.326, 12.429], [3.088, 7.558, 14.402], [6.702, 9.488, 10.246], [5.556, 5.339, 5.483], [1.045, 4.351, 6.144], [3.886, 9.583, 9.988], [8.348, 3.036, 8.483], [1.243, 9.675, 5.757], [7.559, 4.717, 10.414], [0.429, 5.49, 12.715], [0.204, 8.68, 6.534], [3.18, 8.213, 12.072], [6.799, 10.35, 11.631], [5.376, 0.531, 12.036], [9.859, 5.553, 11.479], [4.457, 6.346, 7.602], [7.816, 1.097, 11.432], [2.093, 8.082, 13.242], [7.862, 9.688, 6.703], [9.864, 2.401, 6.446], [2.045, 2.38, 10.782], [4.021, 10.445, 8.643], [7.293, 3.114, 6.035], [2.915, 6.08, 5.51], [0.718, 2.191, 9.832], [3.371, 5.82, 8.665], [4.822, 3.277, 6.954], [7.117, 3.914, 9.064], [0.669, 0.652, 9.401], [1.555, 5.878, 6.399], [8.322, 5.992, 11.116], [3.652, 4.265, 9.083], [3.831, 10.454, 5.522], [1.917, 5.953, 7.98], [3.85, 1.557, 8.732], [6.113, 4.17, 6.481], [4.916, 1.558, 13.192], [8.155, 7.14, 9.982], [1.816, 2.566, 13.557], [7.27, 9.311, 12.757], [1.891, 1.73, 6.375], [5.171, 9.845, 7.661], [6.124, 2.061, 14.131], [8.015, 0.734, 7.192], [0.844, 2.901, 6.88], [0.048, 10.215, 13.884], [9.223, 9.119, 6.025], [2.683, 10.059, 7.807], [0.941, 3.118, 8.493], [0.281, 9.601, 9.568], [7.91, 8.666, 9.526], [2.395, 0.167, 6.32], [0.9, 7.022, 13.009], [9.521, 8.943, 14.229], [8.362, 2.306, 7.012], [1.377, 8.771, 10.412], [4.749, 7.971, 5.604], [0.517, 7.113, 6.142], [4.431, 6.442, 5.988], [9.245, 9.466, 10.031], [0.293, 8.938, 8.141], [9.968, 2.477, 10.812], [5.069, 9.499, 6.062], [0.102, 6.232, 18.44], [5.968, 2.444, 20.148], [6.252, 2.293, 16.077], [3.637, 9.383, 22.536], [4.754, 7.634, 22.824], [6.119, 0.631, 24.297], [4.98, 7.633, 20.703], [3.635, 5.888, 22.536], [4.752, 0.633, 22.822], [7.389, 9.926, 18.648], [5.885, 0.412, 16.618], [7.418, 9.377, 23.925], [3.637, 2.385, 22.534], [2.854, 0.705, 17.039], [8.887, 5.88, 22.536], [6.163, 2.377, 22.338], [8.562, 0.627, 24.347], [2.186, 0.856, 20.017], [8.97, 7.532, 18.841], [2.169, 9.381, 23.929], [1.064, 6.033, 20.26], [3.313, 4.135, 24.348], [4.218, 2.9, 12.453], [5.015, 4.183, 20.683], [8.562, 4.126, 24.346], [4.752, 4.136, 22.822], [8.567, 7.629, 24.353], [7.414, 2.376, 23.923], [0.705, 2.365, 20.161], [10.21, 0.594, 20.713], [7.684, 0.604, 20.732], [2.166, 2.384, 23.924], [3.636, 7.54, 19.072], [0.87, 4.134, 24.298], [8.888, 9.377, 22.535], [0.977, 9.39, 20.178], [7.51, 7.603, 20.24], [10.006, 7.629, 22.828], [10.002, 4.128, 22.823], [0.917, 9.372, 22.345], [7.417, 5.878, 23.925], [7.271, 1.872, 18.551], [6.232, 9.295, 20.255], [3.318, 7.636, 24.355], [6.699, 6.165, 16.758], [10.212, 7.595, 20.632], [2.351, 9.221, 18.754], [9.65, 2.082, 18.854], [6.165, 9.375, 22.341], [6.125, 7.629, 24.298], [9.991, 2.945, 15.006], [7.421, 3.921, 20.002], [6.12, 4.132, 24.296], [2.166, 5.884, 23.928], [8.452, 10.339, 16.254], [0.913, 2.377, 22.34], [4.583, 2.048, 18.682], [8.33, 3.632, 18.069], [6.164, 5.879, 22.34], [2.498, 5.785, 18.812], [0.915, 5.878, 22.342], [0.021, 4.204, 20.699], [7.977, 5.714, 18.466], [3.312, 0.635, 24.347], [8.886, 2.376, 22.532], [4.823, 9.375, 18.775], [0.875, 7.628, 24.303], [0.871, 0.633, 24.298], [4.997, 0.544, 20.675], [6.404, 5.74, 20.125], [2.237, 7.639, 20.61], [10.002, 0.628, 22.823], [3.555, 6.672, 15.761], [6.62, 8.682, 15.188], [0.28, 0.938, 14.941], [3.638, 7.754, 16.992], [7.932, 7.937, 13.952], [9.821, 9.503, 18.909], [2.742, 1.806, 15.512], [2.283, 5.543, 16.094], [1.412, 3.117, 16.057], [9.945, 4.298, 16.946], [7.93, 6.468, 15.192], [9.068, 2.523, 13.314], [10.466, 4.708, 14.024], [6.6, 4.13, 17.034], [8.591, 0.585, 19.324], [3.731, 0.906, 14.108], [8.31, 2.581, 16.092], [1.235, 4.694, 17.442], [1.853, 4.808, 12.119], [5.384, 6.355, 18.51], [4.176, 2.823, 15.913], [1.485, 9.489, 13.699], [3.625, 0.434, 18.776], [5.069, 5.963, 15.543], [1.63, 3.37, 18.692], [7.098, 9.631, 16.637], [7.62, 7.939, 17.386], [2.52, 3.211, 12.222]]}, "run_times": ["melt and quench of 2 cells with the learned potential PET-MAD, 64 runs (172 atoms): 1,992 to 7,139 s each on 4 vCPUs (AMD EPYC, Intel Xeon).", "r²SCAN relaxation, 128 runs (172 atoms): 123 to 1,000 s each on 16 vCPUs (AMD EPYC, Intel Xeon).", "HSE06 single point, 4 runs (172 atoms): 624 to 1,039 s each on 16 vCPUs (AMD EPYC, Intel Xeon)."]}